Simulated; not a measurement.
{"material": "amorphous Si₆₅Ge₃₅ oxide", "nominal_atomic_percent": {"Ge": 11.67, "O": 66.67, "Si": 21.67}, "how_its_cells_were_made": "The learned potential PET-MAD-S 1.6 cooled 6 melts of about 102 atoms (starting temperature 4200 to 4500 K) at 92 to 99 K/ps, with its pressure corrected to DFT's, to 45% of their starting temperature, and then to 300 K in a few ps. VASP, in r²SCAN+rVV10 without spin, then relaxed each glass's atoms and volume at 0 K. Springs kept the hot anions from pairing. So fast a quench leaves more disorder than a real glass has, and the composition may really crystallise or unmix.", "cell": "Number 4 of 6. One cell's values scatter about the glass's.", "atoms_in_the_cell": {"Ge": 11, "O": 66, "Si": 22}, "structure": {"method": "A learned potential's quench, last relaxed in r²SCAN+rVV10 by our DFT code.", "cubic_cell_side_angstrom": 11.343, "positions_angstrom": {"Ge": [[8.23, 2.54, 3.15], [11.3, 7.72, 10.98], [6.45, 4.64, 4.43], [5.93, 10.88, 10.02], [9.37, 6.51, 1.5], [5.01, 2.76, 1.3], [10.58, 10.49, 4.42], [3.25, 0.25, 5.58], [0.09, 2.18, 10.74], [10.46, 10.73, 10.21], [4.48, 1.45, 8.03]], "O": [[0.19, 9.05, 4.73], [6.72, 5.59, 10.32], [9.68, 7.75, 0.31], [4.45, 0.18, 6.84], [8.41, 1.04, 2.34], [8.91, 2.55, 4.76], [6.46, 11.18, 0.31], [0.98, 7.58, 1.04], [9.7, 6.18, 8.14], [3.07, 5.27, 6.91], [8.84, 7.26, 5.86], [7.16, 9.78, 9.43], [6.52, 0.19, 4.52], [0.24, 3.09, 5.37], [0.31, 4.08, 2.98], [10.4, 10.62, 2.69], [5.52, 1.37, 2.2], [0.13, 0.49, 5.04], [6.95, 3.98, 5.98], [6.64, 3.26, 3.36], [9.17, 8.71, 7.99], [7.38, 10.31, 6.95], [3.05, 1.55, 9.02], [3.95, 0.64, 4.05], [7.96, 9.83, 1.99], [10.1, 5.18, 4.9], [6.41, 3.61, 0.67], [3.43, 8.19, 0.57], [3.9, 3.78, 2.2], [4.92, 5.37, 4.0], [9.62, 7.07, 3.15], [0.36, 6.46, 9.85], [2.26, 8.7, 3.04], [4.47, 9.92, 10.21], [9.48, 11.08, 0.27], [7.58, 1.39, 6.54], [3.5, 4.14, 9.37], [11.25, 1.75, 7.47], [2.21, 1.52, 6.13], [0.01, 9.24, 10.11], [7.58, 5.88, 4.11], [5.34, 5.43, 8.06], [2.95, 6.3, 2.39], [4.6, 3.03, 7.27], [0.84, 6.63, 7.26], [5.23, 5.84, 1.29], [0.13, 4.31, 8.18], [4.06, 2.26, 11.27], [10.52, 5.28, 0.94], [5.0, 7.41, 9.77], [9.1, 3.79, 2.35], [2.42, 7.58, 5.47], [1.38, 5.36, 4.94], [9.4, 11.06, 8.84], [0.43, 0.53, 10.37], [7.22, 7.05, 8.12], [6.01, 8.59, 0.58], [9.13, 3.37, 7.31], [10.91, 2.51, 1.01], [2.5, 10.08, 5.37], [8.98, 10.75, 5.06], [5.41, 10.2, 2.58], [1.56, 3.07, 10.66], [10.15, 2.7, 9.68], [5.82, 0.99, 9.08], [7.77, 5.91, 1.32]], "Si": [[0.6, 1.68, 6.01], [1.97, 6.2, 6.18], [2.42, 7.71, 1.75], [6.09, 6.41, 9.08], [10.6, 3.89, 1.78], [8.27, 10.01, 8.28], [9.06, 6.37, 4.52], [7.61, 11.33, 5.72], [8.13, 2.86, 6.16], [4.08, 4.46, 7.89], [3.04, 2.76, 10.12], [5.36, 0.28, 3.37], [6.55, 5.23, 0.54], [8.7, 7.26, 7.49], [10.48, 3.03, 8.13], [4.24, 5.34, 2.49], [1.83, 8.83, 4.61], [6.46, 9.93, 1.37], [4.69, 8.48, 10.95], [9.09, 10.99, 1.82], [11.27, 5.91, 8.38], [0.15, 4.44, 4.54]]}}, "density": {"method": "The volume that VASP's r²SCAN+rVV10 gave after the learned potential's quench.", "known_error": "It was 4% from the measured density (root mean square) in 45 oxide glasses and dense films.", "g_per_cm3": 2.81}, "thermal_conductivity": {"method": "Calculated by the harmonic theory of Allen and Feldman, in r²SCAN+rVV10 without spin, by our plane-wave PAW DFT code. That relaxed the cell's atoms again at its volume, to 0.003 eV/Å, and found its force constants by perturbation theory, at 500 eV and Γ. They were interpolated to 4×4×4 wavevectors, with the long-ranged forces of the Born charges. A mode's diffusivity sums its couplings to the others by the heat flux, and we gave that sum's delta function a Gaussian's standard deviation of 1.4 meV, which is four spacings of the lower half of the modes. The modes have Bose–Einstein statistics, and the structure is frozen at every temperature. Anharmonicity, the long free paths of sound waves, any electrons' heat and a film's interfaces are left out.", "known_error": "It usually reads low, and it failed its check on films. For about 55 bulk oxide glasses at room temperature, it gave a median 0.8 of the measured value, and 0.65 to 1.1 for eight in ten. About a quarter of those were measured as diffusivities, which we multiplied by our own heat capacities. For 19 oxide and nitride films the median was 0.8 too, but that range was 0.5 to 1.6, and it predicted the changes between one laboratory's films no better than assuming none. In–Zn and In–Ga–Zn oxides read 0.45 to 0.75, and no oxide of Hf or Zr could be checked. Other temperatures are nearly unchecked, and the cold values can be much lower still, as Si₃N₄'s was at 100 K.", "at_300_k_w_per_m_k": 0.792, "along_x_y_and_z_at_300_k_w_per_m_k": [0.759, 0.702, 0.916], "by_temperature_w_per_m_k": {"100 K": 0.453, "150 K": 0.596, "200 K": 0.685, "250 K": 0.747, "300 K": 0.792, "400 K": 0.855, "500 K": 0.895, "600 K": 0.922}}, "dielectric_response": {"method": "Perturbation theory in r²SCAN+rVV10 by our DFT code, on a shifted 2×2×2 mesh, with the ions' part from the harmonic modes at Γ. One soft mode can dominate that part in a cell.", "known_error": "These weren't themselves checked against measurements. In 356 oxide cells both constants were a median 2% above those of a method in VASP, whose static constant erred by about 25% against measured oxides. That one was 1.6 to 1.8 times too high for five of nine films with much La or Zr, and only 0.4 to 0.6 of the four highest measured constants, those of Nb₂O₅, SrTa₂O₆, LaLuO₃ and a bismuth borate.", "electronic_dielectric_constant": 2.34, "static_dielectric_constant": 4.42, "mean_born_charges_e": {"Ge": 3.22, "O": -1.63, "Si": 3.29}}, "run_times": ["r²SCAN+rVV10 relaxation, perturbation theory with a field and Allen–Feldman sums in our DFT code (99 atoms): 524 s on 16 vCPUs (AMD EPYC)."]}